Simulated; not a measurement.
{"formula": "MnCu5Au6", "space_group": "P2/m", "property": "relaxed structure and formation energy", "method": {"name": "r²SCAN", "program": "our DFT code", "known_error": "On magnetic metals in our tests, it missed measured formation enthalpies by 0.08 eV per atom and volumes by 2% on average. Its competing phases and elements may have used any of our builds. Put on one zero, their energies agreed within 0.13 meV per atom in nine of ten, but about one magnetic run in fifty ended in another state."}, "notes": ["A learned potential took the relaxation's first steps, and DFT finished it. No distortion of lower symmetry was looked for, except any that an order of spins or orbitals brings, so the crystal may be unstable against one.", "The values with spin–orbit coupling rest on a further run, with no atom moved and the spins started along c. All the others leave it out. In our tests on six compounds, our DFT code and VASP differed by 0.01 eV per atom on average in the coupling's effect on the formation energy.", "The hull is built from a list of measured and predicted phases of these elements, in the same method. Most of those were relaxed by a learned potential and then loosely by DFT, which in a few left the potential's cell as it was.", "In our tests the cohesive energies of 22 transition metals missed by 0.4 eV per atom on average, and a compound carries its elements' errors in proportion.", "The states at the Fermi level are averaged over about 0.1 eV.", "A label such as Cu1 counts that element's sites, in the structure's order.", "The formation energy is relative to antiferromagnetic δ-Mn (lower in r²SCAN than its usual form), fcc Cu and fcc Au.", "Our list of phases has no other structure of this formula, so none was compared.", "r²SCAN can give a metal moments that are too large, or that the real one lacks, and can choose the wrong order."], "structure": {"cell": {"a": 4.582, "b": 5.809, "c": 6.742, "beta": 96.74}, "sites": [["Mn", "1a", 0, 0, 0], ["Cu", "1b", 0, 0.5, 0], ["Cu", "2m", 0.3309, 0, 0.6678], ["Cu", "2n", 0.3286, 0.5, 0.6717], ["Au", "2j", 0.5, 0.2529, 0], ["Au", "4o", 0.1729, 0.2521, 0.338]], "relaxed_in": "r²SCAN", "before_relaxation": {"source": "a calculated one from the Alexandria database", "space_group": "P2/m", "cell": {"a": 4.576, "b": 5.979, "c": 6.811, "beta": 98.64}, "sites": [["Mn", "1a", 0, 0, 0], ["Cu", "1b", 0, 0.5, 0], ["Cu", "2m", 0.3264, 0, 0.6694], ["Cu", "2n", 0.3254, 0.5, 0.6707], ["Au", "2j", 0.5, 0.2535, 0], ["Au", "4o", 0.1756, 0.2517, 0.3376]]}}, "values": {"formation_energy_eV_per_atom": -0.094, "energy_above_hull_meV_per_atom": 19, "cohesive_energy_eV_per_atom": 3.7, "band_gap_eV": 0.0, "states_at_fermi_level_per_eV_per_atom": 0.3, "unenhanced_sommerfeld_coefficient_mJ_per_K2_per_mol_of_atoms": 0.7, "density_g_per_cm3": 14.49, "volume_Å3_per_atom": 14.85, "magnetic_order": "antiferromagnetic", "kind_of_order_is_decided_in_this_method": true, "net_moment_μB_per_formula_unit": 0.0, "formation_energy_with_spin_orbit_eV_per_atom": -0.108, "band_gap_with_spin_orbit_eV": 0.0, "states_at_fermi_level_with_spin_orbit_per_eV_per_atom": 0.31, "dimensions_of_bonding": 3, "is_polar": false, "nearest_neighbours_Å": {"Cu–Au": 2.68, "Mn–Au": 2.72}, "neighbours": {"Mn": "8 Au (4 at 2.72 and 4 at 2.75 Å) and 4 Cu (2 at 2.85 and 2 at 2.90 Å) [cuboctahedron]", "Cu1": "8 Au (4 at 2.70 and 4 at 2.73 Å), 2 Cu at 2.82 Å and 2 Mn at 2.90 Å [cuboctahedron]", "Cu2": "8 Au (2 at 2.69, 4 at 2.71 and 2 at 2.73 Å), 1 Mn at 2.85 Å and 3 Cu (1 at 2.89 and 2 at 2.90 Å) [cuboctahedron]", "Cu3": "8 Au (2 at 2.68, 2 at 2.70 and 4 at 2.71 Å) and 4 Cu (1 at 2.82, 2 at 2.90 and 1 at 2.95 Å) [cuboctahedron]", "Au1": "6 Cu (2 at 2.68, 2 at 2.70 and 2 at 2.71 Å), 2 Mn at 2.72 Å and 4 Au (3 at 2.87 and 1 at 2.94 Å) [cuboctahedron]", "Au2": "7 Cu at 2.69 to 2.73 Å, 1 Mn at 2.75 Å and 4 Au at 2.85 to 2.93 Å [cuboctahedron]"}, "lowest_mixture_of_other_formulas": [{"formula": "CuAu", "space_group": "P4/mmm", "share_of_atoms": 0.583, "formation_energy_eV_per_atom": -0.055, "structure_is_from": "the Materials Project"}, {"formula": "MnAu2", "space_group": "I4/mmm", "share_of_atoms": 0.25, "formation_energy_eV_per_atom": -0.299, "structure_is_from": "the Materials Project"}, {"formula": "Cu3Au", "space_group": "Pm-3m", "share_of_atoms": 0.167, "formation_energy_eV_per_atom": -0.041, "structure_is_from": "the Materials Project"}], "energy_above_that_mixture_meV_per_atom": 19}, "run_times": {"relaxation_and_ground_state": ["The learned potential PET-OMat, first guess at the structure, which DFT may not use (12 atoms): 16 s on 4 vCPUs (AMD EPYC).", "Our DFT code, r²SCAN single point (12 atoms, 54 k-points, spin-polarised): 20 s on 4 vCPUs (AMD EPYC).", "Our DFT code, r²SCAN single point, 13 runs (spin-polarised): from 13 s (12 atoms, 288 k-points, light settings) to 92 s (24 atoms, 294 k-points) on 16 vCPUs (AMD EPYC), summing to 7.1 min.", "Our DFT code, r²SCAN relaxation, 3 runs (spin-polarised): from 48 s (12 atoms, 224 k-points, 8 steps) to 2.5 min (24 atoms, 294 k-points, 6 steps) on 16 vCPUs (AMD EPYC), summing to 4.4 min.", "Our DFT code, r²SCAN single point (24 atoms, 294 k-points, spin-polarised): 6.5 min on 32 vCPUs (Intel Xeon).", "Our DFT code, r²SCAN relaxation (24 atoms, 294 k-points, spin-polarised, 6 steps): 39 min on 32 vCPUs (AMD EPYC).", "Our DFT code, r²SCAN single point with band energies (24 atoms, 294 k-points, bands at 188 k-points, spin-polarised): 1.8 min on 16 vCPUs (AMD EPYC).", "Our DFT code, r²SCAN single point with density of states (24 atoms, 60 k-points, 480-point k-mesh for the density of states, spin-polarised): 80 s on 16 vCPUs (AMD EPYC).", "Our DFT code, r²SCAN+SOC single point with density of states (24 atoms, 60 k-points, 480-point k-mesh for the density of states): 4.4 min on 16 vCPUs (AMD EPYC).", "Together these used 29 vCPU-hours."]}}